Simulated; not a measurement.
{"material": "amorphous Ta₀.₆Ho₀.₄O₂.₁ on 4H-SiC", "family": "amorphous insulators on GaN and silicon carbide", "design": {"channel": "4H-SiC", "host": "Ta", "guest": "Ho", "share": 0.4, "nitrogen": 0}, "what": "one periodic stack of amorphous Ta₀.₆Ho₀.₄O₂.₁ and 4H-SiC(0001), with two interfaces", "formula": "Ho12Ta18C120H24O75Si120", "method": "Quenched from the melt with the learned potential PET-MAD, and partly relaxed in r²SCAN (our DFT code) with the channel's inner planes held. The barriers use this stack's line-up, HSE06 edges for the channel, and dielectric-dependent PBE0 edges for the vibrating glass. The channel is two mirrored halves, whose backs are capped with hydrogen and face each other across a gap.", "check_against_measurements": {"summary": "Barriers for holes were compared with 18 photoemission values from three groups, mostly of simple oxides on GaN. A change of insulator within one group's values was 0.63 eV off, against 1.03 eV for predicting no change, but among the metal oxides alone it was hardly better than predicting no change. Barriers for electrons failed the same check (1.6 eV off, no better than no change), and oxynitrides, the interface's own dipole and the other properties are unchecked.", "properties": {"barrier for holes": {"bar": "missed, with an error in a change of 0.63 eV, where 0.5 was allowed and predicting no change gives 1.03", "least_change_taken_as_resolved": "0.65 eV"}}, "failed": {"barrier for electrons": "an error in a change of 1.63 eV, against a bar of 0.50 and 1.60 for predicting no change"}}, "known_limit": "Against 12 measured cases on GaN and SiC, ten of this method's conduction edges were within about 0.8 eV, as often high as low. MgO's was about 3 eV too low, and that of an oxide of Al and Ti 1.5 eV too high. So a change in the barrier for electrons between insulators was no better than predicting none. Where our DFT code holds a lanthanide's 4f shell in the core, it uses pslibrary's PAW files with an added f projector. That projector was set by agreement with VASP, so a repeat in VASP isn't wholly independent.", "caveats": ["The learned potential treated Ho as Y. DFT has Ho with its 4f shell in the core, so the edges leave out any 4f levels.", "By our own rule, a cell is partly crystallised if its cations' strongest Bragg peak is over half a perfect crystal's. Glassy ones have 0.15 to 0.4 of it, and some lie between.", "The hybrid's gaps of these glasses can miss those of real films by about 2 eV either way. Silica's is 9.9 eV against a measured 8.9 (Afanas'ev and Stesmans, 2000), and MgO's barriers on GaN are 2.3 eV for holes and 0.1 for electrons, against a measured 1.2 and 2.8 (Supardan and colleagues, 2019)."], "quench_ps": 13.8, "partly_crystallised": false, "strongest_bragg_peak_of_the_cations": 0.268, "barriers_ev": {"electrons": 0.218, "holes": 2.502}, "r2scan_gap_at_one_k_point_ev": 1.85, "largest_force_left_ev_angstrom": 0.593, "structure_from_learned_potential": {"lattice_angstrom": [[9.228, 5.328, 0.0], [-9.228, 5.328, 0.0], [0.0, 0.0, 47.151]], "sites_fractional": [["Si", 0.0006, 0.5078, 0.5816], ["Si", 0.165, 0.8394, 0.5803], ["Si", 0.0006, 0.0015, 0.5807], ["Si", 0.1651, 0.3369, 0.583], ["Si", 0.3303, 0.6696, 0.5802], ["Si", 0.3343, 0.169, 0.5833], ["Si", 0.4957, 0.4996, 0.5811], ["Si", 0.67, 0.8312, 0.5806], ["Si", 0.4981, 0.9989, 0.5832], ["Si", 0.6668, 0.3332, 0.5831], ["Si", 0.8285, 0.6629, 0.5799], ["Si", 0.8263, 0.1609, 0.5825], ["C", 0.1659, 0.6709, 0.5673], ["C", 0.3346, 0.0034, 0.5683], ["C", 0.1668, 0.1699, 0.5693], ["C", 0.3303, 0.5009, 0.5681], ["C", 0.5016, 0.8334, 0.5685], ["C", 0.5004, 0.3353, 0.5687], ["C", 0.6625, 0.6634, 0.5672], ["C", 0.8335, 0.0004, 0.5677], ["C", 0.6643, 0.1657, 0.5688], ["C", 0.832, 0.499, 0.5679], ["C", 0.9957, 0.8333, 0.5671], ["C", 0.9963, 0.3338, 0.5698], ["Si", 0.1664, 0.6673, 0.5276], ["Si", 0.3342, 0.0012, 0.5284], ["Si", 0.1669, 0.1675, 0.5286], ["Si", 0.3326, 0.4997, 0.5279], ["Si", 0.5004, 0.8336, 0.5282], ["Si", 0.5002, 0.3335, 0.5285], ["Si", 0.6655, 0.6657, 0.5275], ["Si", 0.8334, 0.0004, 0.5278], ["Si", 0.666, 0.1665, 0.5286], ["Si", 0.8329, 0.4993, 0.528], ["Si", 0.9993, 0.8334, 0.5275], ["Si", 0.999, 0.3331, 0.5288], ["C", 0.1667, 0.5, 0.5146], ["C", 0.3333, 0.8333, 0.5146], ["C", 0.1667, 1.0, 0.5146], ["C", 0.3333, 0.3333, 0.5146], ["C", 0.5, 0.6667, 0.5146], ["C", 0.5, 0.1667, 0.5146], ["C", 0.6667, 0.5, 0.5146], ["C", 0.8333, 0.8333, 0.5146], ["C", 0.6667, 1.0, 0.5146], ["C", 0.8333, 0.3333, 0.5146], ["C", 0.0, 0.6667, 0.5146], ["C", 0.0, 0.1667, 0.5146], ["Si", 0.1667, 0.5, 0.4744], ["Si", 0.3333, 0.8333, 0.4744], ["Si", 0.1667, 1.0, 0.4744], ["Si", 0.3333, 0.3333, 0.4744], ["Si", 0.5, 0.6667, 0.4744], ["Si", 0.5, 0.1667, 0.4744], ["Si", 0.6667, 0.5, 0.4744], ["Si", 0.8333, 0.8333, 0.4744], ["Si", 0.6667, 1.0, 0.4744], ["Si", 0.8333, 0.3333, 0.4744], ["Si", 0.0, 0.6667, 0.4744], ["Si", 0.0, 0.1667, 0.4744], ["C", 0.1667, 0.6667, 0.461], ["C", 0.3333, 0.0, 0.461], ["C", 0.1667, 0.1667, 0.461], ["C", 0.3333, 0.5, 0.461], ["C", 0.5, 0.8333, 0.461], ["C", 0.5, 0.3333, 0.461], ["C", 0.6667, 0.6667, 0.461], ["C", 0.8333, 0.0, 0.461], ["C", 0.6667, 0.1667, 0.461], ["C", 0.8333, 0.5, 0.461], ["C", 0.0, 0.8333, 0.461], ["C", 0.0, 0.3333, 0.461], ["Si", 0.1667, 0.6667, 0.421], ["Si", 0.3333, 0.0, 0.421], ["Si", 0.1667, 0.1667, 0.421], ["Si", 0.3333, 0.5, 0.421], ["Si", 0.5, 0.8333, 0.421], ["Si", 0.5, 0.3333, 0.421], ["Si", 0.6667, 0.6667, 0.421], ["Si", 0.8333, 0.0, 0.421], ["Si", 0.6667, 0.1667, 0.421], ["Si", 0.8333, 0.5, 0.421], ["Si", 0.0, 0.8333, 0.421], ["Si", 0.0, 0.3333, 0.421], ["C", 1.0, 0.5, 0.4078], ["C", 0.1667, 0.8333, 0.4078], ["C", 0.0, 0.0, 0.4078], ["C", 0.1667, 0.3333, 0.4078], ["C", 0.3333, 0.6667, 0.4078], ["C", 0.3333, 0.1667, 0.4078], ["C", 0.5, 0.5, 0.4078], ["C", 0.6667, 0.8333, 0.4078], ["C", 0.5, 1.0, 0.4078], ["C", 0.6667, 0.3333, 0.4078], ["C", 0.8333, 0.6667, 0.4078], ["C", 0.8333, 0.1667, 0.4078], ["Si", 1.0, 0.5, 0.3676], ["Si", 0.1667, 0.8333, 0.3676], ["Si", 0.0, 0.0, 0.3676], ["Si", 0.1667, 0.3333, 0.3676], ["Si", 0.3333, 0.6667, 0.3676], ["Si", 0.3333, 0.1667, 0.3676], ["Si", 0.5, 0.5, 0.3676], ["Si", 0.6667, 0.8333, 0.3676], ["Si", 0.5, 1.0, 0.3676], ["Si", 0.6667, 0.3333, 0.3676], ["Si", 0.8333, 0.6667, 0.3676], ["Si", 0.8333, 0.1667, 0.3676], ["C", 0.1667, 0.6667, 0.3542], ["C", 0.3333, 0.0, 0.3542], ["C", 0.1667, 0.1667, 0.3542], ["C", 0.3333, 0.5, 0.3542], ["C", 0.5, 0.8333, 0.3542], ["C", 0.5, 0.3333, 0.3542], ["C", 0.6667, 0.6667, 0.3542], ["C", 0.8333, 0.0, 0.3542], ["C", 0.6667, 0.1667, 0.3542], ["C", 0.8333, 0.5, 0.3542], ["C", 0.0, 0.8333, 0.3542], ["C", 0.0, 0.3333, 0.3542], ["H", 0.1667, 0.6667, 0.3315], ["H", 0.3333, 0.0, 0.3315], ["H", 0.1667, 0.1667, 0.3315], ["H", 0.3333, 0.5, 0.3315], ["H", 0.5, 0.8333, 0.3315], ["H", 0.5, 0.3333, 0.3315], ["H", 0.6667, 0.6667, 0.3315], ["H", 0.8333, 0.0, 0.3315], ["H", 0.6667, 0.1667, 0.3315], ["H", 0.8333, 0.5, 0.3315], ["H", 0.0, 0.8333, 0.3315], ["H", 0.0, 0.3333, 0.3315], ["Si", 0.0005, 0.5057, 0.9999], ["Si", 0.1655, 0.8342, 0.9997], ["Si", 0.9975, 0.0022, 0.0005], ["Si", 0.1661, 0.3342, 0.0008], ["Si", 0.3356, 0.6697, 0.0006], ["Si", 0.3336, 0.1704, 0.9995], ["Si", 0.499, 0.5005, 0.0007], ["Si", 0.6633, 0.8347, 0.0003], ["Si", 0.4994, 0.0002, 1.0], ["Si", 0.6676, 0.3333, 0.0003], ["Si", 0.8326, 0.6718, 0.0002], ["Si", 0.8335, 0.1709, 0.0005], ["C", 0.1677, 0.669, 0.0132], ["C", 0.3318, 0.0022, 0.0127], ["C", 0.1657, 0.1673, 0.0134], ["C", 0.3323, 0.5004, 0.0137], ["C", 0.4999, 0.8348, 0.0142], ["C", 0.501, 0.3345, 0.0133], ["C", 0.6653, 0.6685, 0.0134], ["C", 0.831, 0.002, 0.0133], ["C", 0.667, 0.1678, 0.0138], ["C", 0.8328, 0.5036, 0.013], ["C", 0.9998, 0.8364, 0.0134], ["C", 0.0007, 0.3377, 0.0132], ["Si", 0.1669, 0.6671, 0.0533], ["Si", 0.3328, 0.0004, 0.053], ["Si", 0.1666, 0.1664, 0.0534], ["Si", 0.333, 0.5, 0.0536], ["Si", 0.5002, 0.8337, 0.0537], ["Si", 0.5003, 0.3333, 0.0534], ["Si", 0.6664, 0.6669, 0.0534], ["Si", 0.8326, 0.0003, 0.0534], ["Si", 0.6667, 0.1667, 0.0535], ["Si", 0.8332, 0.5007, 0.0532], ["Si", 0.0002, 0.834, 0.0534], ["Si", 0.0002, 0.3344, 0.0534], ["C", 0.1667, 0.5, 0.0666], ["C", 0.3333, 0.8333, 0.0666], ["C", 0.1667, 1.0, 0.0666], ["C", 0.3333, 0.3333, 0.0666], ["C", 0.5, 0.6667, 0.0666], ["C", 0.5, 0.1667, 0.0666], ["C", 0.6667, 0.5, 0.0666], ["C", 0.8333, 0.8333, 0.0666], ["C", 0.6667, 1.0, 0.0666], ["C", 0.8333, 0.3333, 0.0666], ["C", 0.0, 0.6667, 0.0666], ["C", 0.0, 0.1667, 0.0666], ["Si", 0.1667, 0.5, 0.1068], ["Si", 0.3333, 0.8333, 0.1068], ["Si", 0.1667, 1.0, 0.1068], ["Si", 0.3333, 0.3333, 0.1068], ["Si", 0.5, 0.6667, 0.1068], ["Si", 0.5, 0.1667, 0.1068], ["Si", 0.6667, 0.5, 0.1068], ["Si", 0.8333, 0.8333, 0.1068], ["Si", 0.6667, 1.0, 0.1068], ["Si", 0.8333, 0.3333, 0.1068], ["Si", 0.0, 0.6667, 0.1068], ["Si", 0.0, 0.1667, 0.1068], ["C", 0.1667, 0.6667, 0.1202], ["C", 0.3333, 0.0, 0.1202], ["C", 0.1667, 0.1667, 0.1202], ["C", 0.3333, 0.5, 0.1202], ["C", 0.5, 0.8333, 0.1202], ["C", 0.5, 0.3333, 0.1202], ["C", 0.6667, 0.6667, 0.1202], ["C", 0.8333, 0.0, 0.1202], ["C", 0.6667, 0.1667, 0.1202], ["C", 0.8333, 0.5, 0.1202], ["C", 0.0, 0.8333, 0.1202], ["C", 0.0, 0.3333, 0.1202], ["Si", 0.1667, 0.6667, 0.1602], ["Si", 0.3333, 0.0, 0.1602], ["Si", 0.1667, 0.1667, 0.1602], ["Si", 0.3333, 0.5, 0.1602], ["Si", 0.5, 0.8333, 0.1602], ["Si", 0.5, 0.3333, 0.1602], ["Si", 0.6667, 0.6667, 0.1602], ["Si", 0.8333, 0.0, 0.1602], ["Si", 0.6667, 0.1667, 0.1602], ["Si", 0.8333, 0.5, 0.1602], ["Si", 0.0, 0.8333, 0.1602], ["Si", 0.0, 0.3333, 0.1602], ["C", 1.0, 0.5, 0.1734], ["C", 0.1667, 0.8333, 0.1734], ["C", 0.0, 0.0, 0.1734], ["C", 0.1667, 0.3333, 0.1734], ["C", 0.3333, 0.6667, 0.1734], ["C", 0.3333, 0.1667, 0.1734], ["C", 0.5, 0.5, 0.1734], ["C", 0.6667, 0.8333, 0.1734], ["C", 0.5, 1.0, 0.1734], ["C", 0.6667, 0.3333, 0.1734], ["C", 0.8333, 0.6667, 0.1734], ["C", 0.8333, 0.1667, 0.1734], ["Si", 1.0, 0.5, 0.2136], ["Si", 0.1667, 0.8333, 0.2136], ["Si", 0.0, 0.0, 0.2136], ["Si", 0.1667, 0.3333, 0.2136], ["Si", 0.3333, 0.6667, 0.2136], ["Si", 0.3333, 0.1667, 0.2136], ["Si", 0.5, 0.5, 0.2136], ["Si", 0.6667, 0.8333, 0.2136], ["Si", 0.5, 1.0, 0.2136], ["Si", 0.6667, 0.3333, 0.2136], ["Si", 0.8333, 0.6667, 0.2136], ["Si", 0.8333, 0.1667, 0.2136], ["C", 0.1667, 0.6667, 0.227], ["C", 0.3333, 0.0, 0.227], ["C", 0.1667, 0.1667, 0.227], ["C", 0.3333, 0.5, 0.227], ["C", 0.5, 0.8333, 0.227], ["C", 0.5, 0.3333, 0.227], ["C", 0.6667, 0.6667, 0.227], ["C", 0.8333, 0.0, 0.227], ["C", 0.6667, 0.1667, 0.227], ["C", 0.8333, 0.5, 0.227], ["C", 0.0, 0.8333, 0.227], ["C", 0.0, 0.3333, 0.227], ["H", 0.1667, 0.6667, 0.2497], ["H", 0.3333, 0.0, 0.2497], ["H", 0.1667, 0.1667, 0.2497], ["H", 0.3333, 0.5, 0.2497], ["H", 0.5, 0.8333, 0.2497], ["H", 0.5, 0.3333, 0.2497], ["H", 0.6667, 0.6667, 0.2497], ["H", 0.8333, 0.0, 0.2497], ["H", 0.6667, 0.1667, 0.2497], ["H", 0.8333, 0.5, 0.2497], ["H", 0.0, 0.8333, 0.2497], ["H", 0.0, 0.3333, 0.2497], ["O", 0.3881, 0.0113, 0.7894], ["Ta", 0.8369, 0.5742, 0.6876], ["O", 0.1545, 0.529, 0.7215], ["O", 0.3527, 0.6773, 0.9664], ["Ho", 0.165, 0.9793, 0.8108], ["O", 0.5979, 0.2866, 0.7726], ["Ho", 0.5066, 0.3296, 0.6448], ["Ta", 0.0032, 0.1822, 0.9376], ["O", 0.5765, 0.1168, 0.7348], ["O", 0.5924, 0.9068, 0.784], ["O", 0.4084, 0.8467, 0.84], ["Ta", 0.868, 0.8291, 0.6377], ["O", 0.3413, 0.1904, 0.9648], ["O", 0.1468, 0.6778, 0.9104], ["O", 0.4527, 0.8345, 0.912], ["O", 0.8124, 0.6601, 0.6144], ["Ta", 0.825, 0.8316, 0.937], ["Ho", 0.1242, 0.6407, 0.7568], ["Ho", 0.6979, 0.1322, 0.781], ["Ta", 0.4516, 0.7754, 0.809], ["O", 0.4794, 0.502, 0.6172], ["O", 0.2893, 0.1908, 0.7702], ["O", 0.6834, 0.5908, 0.8569], ["O", 0.4824, 0.7031, 0.661], ["Ta", 0.0248, 0.6805, 0.9358], ["O", 0.8952, 0.2172, 0.7522], ["Ho", 0.7976, 0.2559, 0.7108], ["Ho", 0.4625, 0.1106, 0.9329], ["O", 0.0126, 0.069, 0.7932], ["O", 0.3272, 0.4042, 0.673], ["Ho", 0.1954, 0.0992, 0.8753], ["O", 0.654, 0.7191, 0.9181], ["O", 0.4505, 0.1918, 0.6833], ["Ta", 0.7326, 0.4899, 0.7651], ["Ho", 0.9663, 0.3376, 0.6403], ["O", 0.1634, 0.9076, 0.8518], ["O", 0.1689, 0.3595, 0.618], ["O", 0.2817, 0.1997, 0.8334], ["O", 0.9768, 0.3213, 0.92], ["O", 0.9922, 0.5144, 0.965], ["O", 0.7989, 0.8911, 0.6662], ["O", 0.9716, 0.8129, 0.9186], ["O", 0.6226, 0.5119, 0.7963], ["O", 0.9041, 0.5164, 0.7776], ["Ta", 0.8145, 0.3369, 0.9361], ["O", 0.881, 0.8178, 0.8163], ["O", 0.8679, 0.0108, 0.9193], ["O", 0.6437, 0.081, 0.6839], ["O", 0.1883, 0.2918, 0.7279], ["O", 0.6963, 0.8291, 0.6152], ["Ta", 0.4504, 0.0345, 0.697], ["O", 0.9791, 0.0057, 0.9656], ["O", 0.7724, 0.6887, 0.755], ["O", 0.2823, 0.6942, 0.7873], ["O", 0.1564, 0.8475, 0.6141], ["O", 0.6698, 0.3361, 0.6175], ["O", 0.009, 0.5259, 0.6164], ["O", 0.3049, 0.9817, 0.7286], ["Ho", 0.2872, 0.8348, 0.878], ["O", 0.9945, 0.9915, 0.6163], ["Ta", 0.4083, 0.1158, 0.7582], ["O", 0.9921, 0.0119, 0.7375], ["O", 0.8392, 0.6938, 0.9655], ["O", 0.8518, 0.5128, 0.9209], ["O", 0.5013, 0.984, 0.6171], ["O", 0.1717, 0.2116, 0.9175], ["Ta", 0.1746, 0.3996, 0.6975], ["O", 0.6764, 0.2012, 0.9143], ["O", 0.0877, 0.8311, 0.7712], ["O", 0.172, 0.3634, 0.7838], ["O", 0.4878, 0.4943, 0.9661], ["O", 0.6724, 0.8478, 0.8345], ["Ta", 0.4796, 0.7149, 0.9344], ["O", 0.8664, 0.4266, 0.6753], ["O", 0.9595, 0.7367, 0.6628], ["O", 0.9856, 0.7165, 0.7178], ["O", 0.1636, 0.319, 0.9658], ["O", 0.3077, 0.0148, 0.9006], ["O", 0.3201, 0.6669, 0.6154], ["O", 0.4991, 0.9966, 0.9664], ["Ta", 0.8691, 0.0036, 0.8257], ["O", 0.6646, 0.5338, 0.6742], ["O", 0.466, 0.3163, 0.9153], ["O", 0.7569, 0.4496, 0.7251], ["Ho", 0.1702, 0.7255, 0.6456], ["O", 0.1497, 0.8164, 0.9653], ["O", 0.6754, 0.3227, 0.9657], ["Ta", 0.0657, 0.2052, 0.7608], ["Ho", 0.6209, 0.9335, 0.6471], ["O", 0.6603, 0.8265, 0.9651], ["O", 0.819, 0.1452, 0.6175], ["Ta", 0.6843, 0.6721, 0.8252], ["O", 0.4627, 0.6041, 0.8182], ["O", 0.8524, 0.1908, 0.9655], ["O", 0.3456, 0.8732, 0.6749], ["O", 0.1769, 0.5239, 0.663], ["O", 0.3427, 0.1824, 0.6172], ["O", 0.9804, 0.0585, 0.8571], ["O", 0.8195, 0.1446, 0.817], ["Ho", 0.3614, 0.3706, 0.8041], ["Ta", 0.9607, 0.8304, 0.7448], ["O", 0.3627, 0.5247, 0.92], ["Ta", 0.3564, 0.3577, 0.9372], ["Ta", 0.3542, 0.5426, 0.6424], ["O", 0.9866, 0.2642, 0.6866]]}, "structure_after_r2scan": {"lattice_angstrom": [[9.228, 5.328, 0.0], [-9.228, 5.328, 0.0], [0.0, 0.0, 47.151]], "sites_fractional": [["Si", 0.0005, 0.5053, 0.5816], ["Si", 0.1651, 0.837, 0.5803], ["Si", 0.0009, 0.0001, 0.5802], ["Si", 0.1662, 0.3354, 0.5824], ["Si", 0.3306, 0.668, 0.5798], ["Si", 0.3343, 0.1674, 0.5829], ["Si", 0.497, 0.4984, 0.5804], ["Si", 0.6708, 0.8304, 0.5798], ["Si", 0.4986, 0.9974, 0.5828], ["Si", 0.6661, 0.332, 0.5828], ["Si", 0.8282, 0.6616, 0.5794], ["Si", 0.8268, 0.16, 0.5821], ["C", 0.1659, 0.669, 0.5673], ["C", 0.3343, 0.0015, 0.5684], ["C", 0.1671, 0.1685, 0.569], ["C", 0.3312, 0.5001, 0.5678], ["C", 0.5017, 0.832, 0.5684], ["C", 0.5002, 0.3339, 0.5683], ["C", 0.6629, 0.6625, 0.5668], ["C", 0.8341, 0.9998, 0.5674], ["C", 0.6644, 0.1649, 0.5687], ["C", 0.8324, 0.4978, 0.5679], ["C", 0.9964, 0.832, 0.5671], ["C", 0.9969, 0.3325, 0.5697], ["Si", 0.1663, 0.6671, 0.5276], ["Si", 0.3341, 0.0008, 0.5284], ["Si", 0.1669, 0.1672, 0.5284], ["Si", 0.3328, 0.4997, 0.5278], ["Si", 0.5004, 0.8333, 0.528], ["Si", 0.5002, 0.3332, 0.5283], ["Si", 0.6655, 0.6655, 0.5272], ["Si", 0.8335, 0.0003, 0.5276], ["Si", 0.666, 0.1664, 0.5285], ["Si", 0.833, 0.4991, 0.5279], ["Si", 0.9994, 0.8331, 0.5275], ["Si", 0.999, 0.3329, 0.5286], ["C", 0.1667, 0.5, 0.5146], ["C", 0.3333, 0.8333, 0.5146], ["C", 0.1667, 1.0, 0.5146], ["C", 0.3333, 0.3333, 0.5146], ["C", 0.5, 0.6667, 0.5146], ["C", 0.5, 0.1667, 0.5146], ["C", 0.6667, 0.5, 0.5146], ["C", 0.8333, 0.8333, 0.5146], ["C", 0.6667, 1.0, 0.5146], ["C", 0.8333, 0.3333, 0.5146], ["C", 0.0, 0.6667, 0.5146], ["C", 0.0, 0.1667, 0.5146], ["Si", 0.1667, 0.5, 0.4744], ["Si", 0.3333, 0.8333, 0.4744], ["Si", 0.1667, 1.0, 0.4744], ["Si", 0.3333, 0.3333, 0.4744], ["Si", 0.5, 0.6667, 0.4744], ["Si", 0.5, 0.1667, 0.4744], ["Si", 0.6667, 0.5, 0.4744], ["Si", 0.8333, 0.8333, 0.4744], ["Si", 0.6667, 1.0, 0.4744], ["Si", 0.8333, 0.3333, 0.4744], ["Si", 0.0, 0.6667, 0.4744], ["Si", 0.0, 0.1667, 0.4744], ["C", 0.1667, 0.6667, 0.461], ["C", 0.3333, 0.0, 0.461], ["C", 0.1667, 0.1667, 0.461], ["C", 0.3333, 0.5, 0.461], ["C", 0.5, 0.8333, 0.461], ["C", 0.5, 0.3333, 0.461], ["C", 0.6667, 0.6667, 0.461], ["C", 0.8333, 0.0, 0.461], ["C", 0.6667, 0.1667, 0.461], ["C", 0.8333, 0.5, 0.461], ["C", 0.0, 0.8333, 0.461], ["C", 0.0, 0.3333, 0.461], ["Si", 0.1667, 0.6667, 0.421], ["Si", 0.3333, 0.0, 0.421], ["Si", 0.1667, 0.1667, 0.421], ["Si", 0.3333, 0.5, 0.421], ["Si", 0.5, 0.8333, 0.421], ["Si", 0.5, 0.3333, 0.421], ["Si", 0.6667, 0.6667, 0.421], ["Si", 0.8333, 0.0, 0.421], ["Si", 0.6667, 0.1667, 0.421], ["Si", 0.8333, 0.5, 0.421], ["Si", 0.0, 0.8333, 0.421], ["Si", 0.0, 0.3333, 0.421], ["C", 1.0, 0.5, 0.4078], ["C", 0.1667, 0.8333, 0.4078], ["C", 0.0, 0.0, 0.4078], ["C", 0.1667, 0.3333, 0.4078], ["C", 0.3333, 0.6667, 0.4078], ["C", 0.3333, 0.1667, 0.4078], ["C", 0.5, 0.5, 0.4078], ["C", 0.6667, 0.8333, 0.4078], ["C", 0.5, 1.0, 0.4078], ["C", 0.6667, 0.3333, 0.4078], ["C", 0.8333, 0.6667, 0.4078], ["C", 0.8333, 0.1667, 0.4078], ["Si", 1.0, 0.5, 0.3676], ["Si", 0.1667, 0.8333, 0.3676], ["Si", 0.0, 0.0, 0.3676], ["Si", 0.1667, 0.3333, 0.3676], ["Si", 0.3333, 0.6667, 0.3676], ["Si", 0.3333, 0.1667, 0.3676], ["Si", 0.5, 0.5, 0.3676], ["Si", 0.6667, 0.8333, 0.3676], ["Si", 0.5, 1.0, 0.3676], ["Si", 0.6667, 0.3333, 0.3676], ["Si", 0.8333, 0.6667, 0.3676], ["Si", 0.8333, 0.1667, 0.3676], ["C", 0.1667, 0.6667, 0.3542], ["C", 0.3333, 0.0, 0.3542], ["C", 0.1667, 0.1667, 0.3542], ["C", 0.3333, 0.5, 0.3542], ["C", 0.5, 0.8333, 0.3542], ["C", 0.5, 0.3333, 0.3542], ["C", 0.6667, 0.6667, 0.3542], ["C", 0.8333, 0.0, 0.3542], ["C", 0.6667, 0.1667, 0.3542], ["C", 0.8333, 0.5, 0.3542], ["C", 0.0, 0.8333, 0.3542], ["C", 0.0, 0.3333, 0.3542], ["H", 0.1667, 0.6667, 0.3315], ["H", 0.3333, 0.0, 0.3315], ["H", 0.1667, 0.1667, 0.3315], ["H", 0.3333, 0.5, 0.3315], ["H", 0.5, 0.8333, 0.3315], ["H", 0.5, 0.3333, 0.3315], ["H", 0.6667, 0.6667, 0.3315], ["H", 0.8333, 0.0, 0.3315], ["H", 0.6667, 0.1667, 0.3315], ["H", 0.8333, 0.5, 0.3315], ["H", 0.0, 0.8333, 0.3315], ["H", 0.0, 0.3333, 0.3315], ["Si", 0.0009, 0.5041, 0.9998], ["Si", 0.1658, 0.833, 0.9996], ["Si", 0.9972, 0.0002, 0.0004], ["Si", 0.1658, 0.3323, 0.0004], ["Si", 0.3353, 0.6681, 0.0005], ["Si", 0.3338, 0.1691, 0.9997], ["Si", 0.4986, 0.499, 0.0002], ["Si", 0.6633, 0.8326, 0.0003], ["Si", 0.4998, 0.9986, 0.9998], ["Si", 0.6676, 0.332, 0.0001], ["Si", 0.8331, 0.6697, 0.0002], ["Si", 0.8333, 0.1694, 0.0004], ["C", 0.1678, 0.6677, 0.0131], ["C", 0.3322, 0.001, 0.0124], ["C", 0.1656, 0.1659, 0.0131], ["C", 0.332, 0.4988, 0.0133], ["C", 0.4999, 0.8334, 0.014], ["C", 0.5013, 0.3339, 0.013], ["C", 0.6652, 0.6664, 0.0131], ["C", 0.831, 0.0006, 0.0131], ["C", 0.667, 0.1666, 0.0136], ["C", 0.833, 0.5019, 0.0128], ["C", 0.0, 0.8352, 0.0133], ["C", 0.0009, 0.3363, 0.0129], ["Si", 0.1669, 0.6667, 0.0533], ["Si", 0.3328, 0.0002, 0.0529], ["Si", 0.1665, 0.1661, 0.0534], ["Si", 0.3328, 0.4996, 0.0534], ["Si", 0.5002, 0.8334, 0.0536], ["Si", 0.5004, 0.3333, 0.0533], ["Si", 0.6662, 0.6663, 0.0533], ["Si", 0.8324, 1.0, 0.0534], ["Si", 0.6667, 0.1664, 0.0534], ["Si", 0.8331, 0.5003, 0.0532], ["Si", 0.0003, 0.8339, 0.0534], ["Si", 0.0003, 0.3342, 0.0533], ["C", 0.1667, 0.5, 0.0666], ["C", 0.3333, 0.8333, 0.0666], ["C", 0.1667, 1.0, 0.0666], ["C", 0.3333, 0.3333, 0.0666], ["C", 0.5, 0.6667, 0.0666], ["C", 0.5, 0.1667, 0.0666], ["C", 0.6667, 0.5, 0.0666], ["C", 0.8333, 0.8333, 0.0666], ["C", 0.6667, 1.0, 0.0666], ["C", 0.8333, 0.3333, 0.0666], ["C", 0.0, 0.6667, 0.0666], ["C", 0.0, 0.1667, 0.0666], ["Si", 0.1667, 0.5, 0.1068], ["Si", 0.3333, 0.8333, 0.1068], ["Si", 0.1667, 1.0, 0.1068], ["Si", 0.3333, 0.3333, 0.1068], ["Si", 0.5, 0.6667, 0.1068], ["Si", 0.5, 0.1667, 0.1068], ["Si", 0.6667, 0.5, 0.1068], ["Si", 0.8333, 0.8333, 0.1068], ["Si", 0.6667, 1.0, 0.1068], ["Si", 0.8333, 0.3333, 0.1068], ["Si", 0.0, 0.6667, 0.1068], ["Si", 0.0, 0.1667, 0.1068], ["C", 0.1667, 0.6667, 0.1202], ["C", 0.3333, 0.0, 0.1202], ["C", 0.1667, 0.1667, 0.1202], ["C", 0.3333, 0.5, 0.1202], ["C", 0.5, 0.8333, 0.1202], ["C", 0.5, 0.3333, 0.1202], ["C", 0.6667, 0.6667, 0.1202], ["C", 0.8333, 0.0, 0.1202], ["C", 0.6667, 0.1667, 0.1202], ["C", 0.8333, 0.5, 0.1202], ["C", 0.0, 0.8333, 0.1202], ["C", 0.0, 0.3333, 0.1202], ["Si", 0.1667, 0.6667, 0.1602], ["Si", 0.3333, 0.0, 0.1602], ["Si", 0.1667, 0.1667, 0.1602], ["Si", 0.3333, 0.5, 0.1602], ["Si", 0.5, 0.8333, 0.1602], ["Si", 0.5, 0.3333, 0.1602], ["Si", 0.6667, 0.6667, 0.1602], ["Si", 0.8333, 0.0, 0.1602], ["Si", 0.6667, 0.1667, 0.1602], ["Si", 0.8333, 0.5, 0.1602], ["Si", 0.0, 0.8333, 0.1602], ["Si", 0.0, 0.3333, 0.1602], ["C", 1.0, 0.5, 0.1734], ["C", 0.1667, 0.8333, 0.1734], ["C", 0.0, 0.0, 0.1734], ["C", 0.1667, 0.3333, 0.1734], ["C", 0.3333, 0.6667, 0.1734], ["C", 0.3333, 0.1667, 0.1734], ["C", 0.5, 0.5, 0.1734], ["C", 0.6667, 0.8333, 0.1734], ["C", 0.5, 1.0, 0.1734], ["C", 0.6667, 0.3333, 0.1734], ["C", 0.8333, 0.6667, 0.1734], ["C", 0.8333, 0.1667, 0.1734], ["Si", 1.0, 0.5, 0.2136], ["Si", 0.1667, 0.8333, 0.2136], ["Si", 0.0, 0.0, 0.2136], ["Si", 0.1667, 0.3333, 0.2136], ["Si", 0.3333, 0.6667, 0.2136], ["Si", 0.3333, 0.1667, 0.2136], ["Si", 0.5, 0.5, 0.2136], ["Si", 0.6667, 0.8333, 0.2136], ["Si", 0.5, 1.0, 0.2136], ["Si", 0.6667, 0.3333, 0.2136], ["Si", 0.8333, 0.6667, 0.2136], ["Si", 0.8333, 0.1667, 0.2136], ["C", 0.1667, 0.6667, 0.227], ["C", 0.3333, 0.0, 0.227], ["C", 0.1667, 0.1667, 0.227], ["C", 0.3333, 0.5, 0.227], ["C", 0.5, 0.8333, 0.227], ["C", 0.5, 0.3333, 0.227], ["C", 0.6667, 0.6667, 0.227], ["C", 0.8333, 0.0, 0.227], ["C", 0.6667, 0.1667, 0.227], ["C", 0.8333, 0.5, 0.227], ["C", 0.0, 0.8333, 0.227], ["C", 0.0, 0.3333, 0.227], ["H", 0.1667, 0.6667, 0.2497], ["H", 0.3333, 0.0, 0.2497], ["H", 0.1667, 0.1667, 0.2497], ["H", 0.3333, 0.5, 0.2497], ["H", 0.5, 0.8333, 0.2497], ["H", 0.5, 0.3333, 0.2497], ["H", 0.6667, 0.6667, 0.2497], ["H", 0.8333, 0.0, 0.2497], ["H", 0.6667, 0.1667, 0.2497], ["H", 0.8333, 0.5, 0.2497], ["H", 0.0, 0.8333, 0.2497], ["H", 0.0, 0.3333, 0.2497], ["O", 0.3937, 0.0039, 0.7904], ["Ta", 0.8446, 0.5606, 0.6864], ["O", 0.1859, 0.5176, 0.7236], ["O", 0.3514, 0.6733, 0.9661], ["Ho", 0.1953, 0.9814, 0.8119], ["O", 0.6244, 0.2758, 0.7736], ["Ho", 0.503, 0.3218, 0.6447], ["Ta", 0.9981, 0.173, 0.9374], ["O", 0.5817, 0.1057, 0.7338], ["O", 0.6258, 0.9303, 0.7877], ["O", 0.4395, 0.8397, 0.8437], ["Ta", 0.8692, 0.8264, 0.6367], ["O", 0.3424, 0.1894, 0.9646], ["O", 0.1507, 0.68, 0.9102], ["O", 0.4637, 0.823, 0.9117], ["O", 0.8095, 0.6566, 0.6139], ["Ta", 0.8251, 0.8252, 0.9372], ["Ho", 0.1591, 0.5686, 0.7666], ["Ho", 0.7501, 0.1551, 0.7825], ["Ta", 0.5066, 0.7855, 0.8137], ["O", 0.4824, 0.4992, 0.6165], ["O", 0.3293, 0.211, 0.7689], ["O", 0.7473, 0.5919, 0.8554], ["O", 0.4902, 0.7035, 0.6594], ["Ta", 0.0279, 0.6796, 0.936], ["O", 0.9178, 0.1899, 0.7501], ["Ho", 0.8038, 0.2383, 0.7088], ["Ho", 0.4707, 0.1189, 0.9348], ["O", 0.0604, 0.086, 0.796], ["O", 0.3375, 0.4001, 0.6713], ["Ho", 0.2438, 0.1196, 0.8759], ["O", 0.6551, 0.7046, 0.9186], ["O", 0.4436, 0.1755, 0.6818], ["Ta", 0.7729, 0.4754, 0.7657], ["Ho", 0.9744, 0.3318, 0.6398], ["O", 0.2037, 0.9235, 0.8526], ["O", 0.1725, 0.3579, 0.6174], ["O", 0.3172, 0.2101, 0.8323], ["O", 0.9741, 0.3133, 0.9192], ["O", 0.9934, 0.5114, 0.9647], ["O", 0.802, 0.8887, 0.6655], ["O", 0.9724, 0.8096, 0.9184], ["O", 0.666, 0.5141, 0.7953], ["O", 0.9179, 0.4472, 0.7793], ["Ta", 0.818, 0.336, 0.9362], ["O", 0.928, 0.8285, 0.8155], ["O", 0.8604, 0.0024, 0.9191], ["O", 0.6418, 0.0732, 0.6828], ["O", 0.1985, 0.2664, 0.7244], ["O", 0.6987, 0.8288, 0.6145], ["Ta", 0.4481, 0.0243, 0.6971], ["O", 0.9786, 0.0018, 0.9653], ["O", 0.8514, 0.6821, 0.7564], ["O", 0.3427, 0.6764, 0.7916], ["O", 0.1555, 0.8404, 0.6143], ["O", 0.6653, 0.3345, 0.6171], ["O", 0.0104, 0.5191, 0.6166], ["O", 0.3045, 0.9819, 0.7303], ["Ho", 0.3063, 0.8333, 0.8799], ["O", 0.9959, 0.9897, 0.6158], ["Ta", 0.4313, 0.1129, 0.7592], ["O", 0.0446, 0.9927, 0.7439], ["O", 0.841, 0.6886, 0.9653], ["O", 0.8567, 0.5108, 0.9204], ["O", 0.5024, 0.9814, 0.6168], ["O", 0.1658, 0.2013, 0.917], ["Ta", 0.1872, 0.3913, 0.6963], ["O", 0.6771, 0.205, 0.914], ["O", 0.133, 0.7718, 0.7718], ["O", 0.1947, 0.3707, 0.779], ["O", 0.486, 0.4926, 0.9652], ["O", 0.717, 0.8491, 0.8343], ["Ta", 0.4815, 0.7022, 0.9353], ["O", 0.8664, 0.4078, 0.674], ["O", 0.9545, 0.7204, 0.6606], ["O", 0.0167, 0.7024, 0.7119], ["O", 0.1629, 0.315, 0.9651], ["O", 0.327, 0.0114, 0.9019], ["O", 0.3191, 0.6635, 0.6153], ["O", 0.5002, 0.9946, 0.9661], ["Ta", 0.9137, 0.0135, 0.8269], ["O", 0.6662, 0.5161, 0.6763], ["O", 0.4447, 0.3019, 0.9122], ["O", 0.7791, 0.4353, 0.7257], ["Ho", 0.1671, 0.7169, 0.6455], ["O", 0.1517, 0.8163, 0.9651], ["O", 0.6736, 0.3207, 0.9652], ["Ta", 0.0939, 0.1887, 0.7585], ["Ho", 0.6251, 0.9336, 0.6458], ["O", 0.6604, 0.8214, 0.9649], ["O", 0.8204, 0.1444, 0.6172], ["Ta", 0.7334, 0.6711, 0.8247], ["O", 0.5158, 0.6061, 0.8203], ["O", 0.8513, 0.1879, 0.9651], ["O", 0.3422, 0.8633, 0.6754], ["O", 0.183, 0.518, 0.6634], ["O", 0.3417, 0.1806, 0.6168], ["O", 0.0253, 0.067, 0.8581], ["O", 0.863, 0.153, 0.8185], ["Ho", 0.3852, 0.3789, 0.803], ["Ta", 0.0405, 0.8148, 0.7436], ["O", 0.3581, 0.5152, 0.9194], ["Ta", 0.3481, 0.3489, 0.9373], ["Ta", 0.3602, 0.5425, 0.6414], ["O", 0.9966, 0.2583, 0.6859]]}, "definitions": "The barrier for holes is the channel's valence edge less the insulator's, and that for electrons is the insulator's conduction edge less the channel's. By our own rule, the glass's valence edge passes over one filled level for every 20 anions, which in oxides usually puts it 0.2 to 0.7 eV under the highest, and with nitrogen can put it further. Its conduction edge passes over up to as many empty levels that are spread over fewer than ten atoms.", "run_times": ["r²SCAN and HSE06 on the channel's crystal in our DFT code (8 atoms): 8 s on 16 vCPUs (Intel Xeon).", "melt, quench and vibrations of the glass with PET-MAD, 6 runs (93 atoms): 1,452 to 2,060 s each on 4 vCPUs (AMD EPYC).", "r²SCAN relaxation of the glass in our DFT code, 6 runs (93 atoms): 147 to 816 s each on 16 vCPUs (AMD EPYC, Intel Xeon).", "levels of the glass in our DFT code, once with HSE06 and twice with dielectric-dependent PBE0, 6 runs (93 atoms): 201 to 364 s each on 16 vCPUs (AMD EPYC, Intel Xeon).", "melt and quench of the insulator on the channel with PET-MAD, 10 runs (273 atoms): 1,102 to 1,738 s each on 16 vCPUs (AMD EPYC).", "r²SCAN relaxation of the stack in our DFT code, 10 runs (369 atoms): 293 to 980 s each on 16 vCPUs (Intel Xeon)."]}